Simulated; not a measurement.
{"formula": "VO(PO4)", "space_group": "P4/n", "property": "point defect", "of": {"defect": "Ti on V's site"}, "method": {"name": "r²SCAN+rVV10 supercell at one k-point, searched from several starting structures in PBEsol, relaxed in VASP, given its energies by single points in our DFT code, corrected for its size, and set against HSE06's band edges", "program": "VASP 6.6.1 for the supercells' structures, with our DFT code for their energies, our DFT code for the band edges and the permittivity, and pydefect 0.10.1 for the correction", "known_error": "Twenty-four acceptors' levels were 0.26 eV from measured ones on average, and mostly too deep, and localised holes were up to 0.8 eV too deep; formation energies were 0.5 eV off for Schottky and Frenkel pairs, nearly all in halides, and a like calculation of neutral oxygen vacancies was 0.8 eV off. All those tests but the oxygen vacancies' had VASP's energies for the supercells, and not our DFT code's. The cells weren't relaxed again in our DFT code, which would usually change the energies only slightly. A capture's relaxation and emission peak are more sensitive to that."}, "notes": ["Charges from +3 to −1 were calculated, in a supercell of 84 atoms whose images lie 9.7 Å apart. There, at one mean-value k-point, away from Γ, VASP relaxed 16 defect structures with PBEsol, and then, with r²SCAN+rVV10, the best at each charge that the defect held. A relaxation stops, often at its first step in the second functional, once it is predicted to gain under 4 meV more in the first or 8 meV in the second, and that gain is counted. One that runs out of steps may have up to 50 meV left. The size correction (after Kumagai and Oba) uses a static permittivity of 3.8 to 18.3 by axis.", "Where Ti has a partly filled d or f shell, its levels are less sure, since r²SCAN misplaces such a shell.", "Only the nearest neighbours are listed, so longer bonds may be left out. In such a compound of V, HSE06's gap may be too wide as well as too narrow, and the levels' depths err with it. The edges' error also passes into the formation energies of charged states, and of those with a shallow or localised carrier.", "The remaining notes are on the crystal's structure and ground state.", "The gap in r²SCAN+rVV10 is typically 20 to 30% too narrow, by our tests."], "caution": "Some of these results are doubtful; see the notes after them.", "structure": {"origin_choice": 2, "cell": {"a": 6.16, "c": 4.156}, "sites": [["V", "2c", 0.25, 0.25, 0.1235], ["P", "2a", 0.25, 0.75, 0], ["O", "2c", 0.25, 0.25, 0.7458], ["O", "8g", 0.0486, 0.7272, 0.7845]], "relaxed_in": "r²SCAN+rVV10", "starting_structure": "a calculated one from the Materials Project"}, "values": {"host_band_gap_eV": 3.1, "stable_charges": null, "transition_levels": [{"charges": "+2/0", "above_valence_band_eV": null, "below_conduction_band_eV": null}, {"charges": "0/-1", "above_valence_band_eV": null, "below_conduction_band_eV": null}], "formation_energy_with_fermi_level_at_valence_band_top_eV": {"+2": null, "+1": null, "0": 2.18, "-1": 3.09}, "formation_energy_with_fermi_level_in_mid_gap_eV": 1.54, "growth_for_these_energies": {"favours_the_defect": "most", "chemical_potentials_from_elements_at_0_K_eV": {"Ti": -8.22, "V": -6.02}, "in_equilibrium_with": ["O₂ gas at 1000 K and 1 bar", "solid V₂O₅ from our own calculations", "solid TiP₂O₇ (structure by analogy)"]}, "unpaired_electrons": {"+2": null, "0": 1, "-1": 0}, "capture_of_a_carrier": {"charge_before": 0, "captures": "electron", "zero_phonon_line_eV": 2.19, "relaxation_energy_eV": 1.26, "mean_phonon_energy_meV": 68, "huang_rhys_factor": 18.7, "classical_barrier_to_nonradiative_capture_eV": 0.17, "emission_peak_if_radiative_eV": 0.93, "emission_width_at_300_K_eV": 0.74}}, "ground_state": {"method": "r²SCAN+rVV10", "program": "our DFT code", "energy_above_hull_meV_per_atom": 21, "magnetic_order": "none"}, "notes_on_the_results": {"notes": ["Aligned by the mean electrostatic potential, HSE06's valence-band top lies 0.73 eV below r²SCAN+rVV10's, and its conduction-band bottom 0.56 eV above r²SCAN+rVV10's, whose gap is 1.81 eV with the supercell's settings. Unless it is said below, a deep level stays put while those edges move, so its depth changes by that edge's shift.", "The formation energies and levels are from single points in our DFT code with r²SCAN+rVV10, at the same k-point, on the structures that VASP relaxed: the perfect cell's and the defect's at charges of +2, +1, 0 and −1, and also as the trapped hole distorts it. The elements' energies are our DFT code's too, as the chemical potentials are. The structures, the spins, the orbitals that decide which states count and the relaxation that follows a capture are VASP's. So are r²SCAN's own gap and band edges above, and the energy by which the perfect crystal traps a carrier, which therefore compares only roughly with the energies here. Any other structure's energy is VASP's, plus the two codes' difference at the nearest of those charges.", "The level (+2/0) isn't settled, since if the localised hole comes out too deep, it comes out too near the valence band. At the level (0/−1) the hole is localised on a single O (one with 1 Ti and 1 V neighbours). Its energy is taken from the orbital that it empties, in the distorted cell with that orbital filled, since r²SCAN would spread it out, and moves with the valence-band top from r²SCAN to HSE06.", "At a charge of −1, it has 5 O at 1.68 to 1.96 Å, where V had 5 O at 1.57 to 1.88 Å. At a charge of +2, with one unpaired electron and 83% of the atoms' spin on two O, it has 5 O at 1.79 to 2.08 Å, where V had 5 O at 1.57 to 1.88 Å (of which 1 O is now 2.23 Å away), and lies 0.9 Å off the site, and one O atom has moved 1.1 Å off its site, and two O have formed a bond of 1.36 Å. At a charge of 0 the defect has the localised hole. 67% of its orbital is on one O, with 19% in all on two more O and 8% on one Ti nearby. The first O's bond to Ti, of 1.68 Å, lengthens by 0.11 Å, and its bond to V, of 2.19 Å, lengthens by 0.39 Å.", "At a charge of 0 the defect can capture an electron from the conduction-band bottom, which frees 2.19 eV. The atoms then move, by 3.2 amu^½ Å in mass-weighted distance, and give 1.26 eV to phonons, so the emission peaks at 0.93 eV. Of that relaxation, 0.29 eV is the correction for the cell's size, mostly for the ions' polarisation beyond it. The motion and its forces are only those within the cell. By the forces that set off that motion, the phonons' mean energy is 68 meV, and so the Huang–Rhys factor is 19. That makes the band 0.69 eV wide at half its height in the cold, and 0.74 eV at 300 K. The two states' parabolas cross 0.17 eV up, which is the classical barrier to capture without light. Any error in HSE06's gap passes into these energies. Stiff modes rule the phonons' mean energy, so the Huang–Rhys factor is a lower bound. This isn't the light of a transition within Ti's own d or f shells, which wasn't calculated. The electron is taken from its band's edge, though by this method it first traps itself in this crystal, by 0.54 eV, which would lower the zero-phonon line by as much. In our tests in GaN, this method's emission peaks were 0.15 to 0.9 eV too low.", "By this method a hole also traps itself in the perfect crystal, by perhaps 0.22 eV, so no more than the rest of its depth binds it to the defect.", "O₂ is taken as no richer than at 1000 K and 1 bar, and all else is at 0 K. With the Fermi level less than 0.01 eV below the conduction-band bottom its energy is below zero, so it would form until it had pushed the Fermi level back.", "With two or more holes, this defect may have a lower structure than the search found, since two O atoms can then bond, and not every pair was tried. So the values that this is likeliest to change aren't given, and the others are for the structures that were found.", "The remaining notes are on the crystal's structure and ground state.", "The crystal lies 21 meV per atom above another structure of this formula, one from the Materials Project in space group P4/n too but with its atoms arranged differently."]}, "run_times": {"this_property": ["Our DFT code, r²SCAN single point, 2 runs (14 atoms): 7 s (54 k-points) and 11 s (216 k-points) on 4 vCPUs (AMD EPYC).", "Our DFT code, r²SCAN single point with band energies, 3 runs (14 atoms): from 6 s (54 k-points, bands at 6 k-points) to 12 s (54 k-points, bands at 67 k-points) on 4 vCPUs (AMD EPYC), summing to 28 s.", "Our DFT code, HSE06 single point with band energies (14 atoms, 54 k-points, bands at 1 k-point): 34 s on 16 vCPUs (AMD EPYC).", "Our DFT code, r²SCAN DFPT Γ-point phonons, permittivity and Born charges with their ground state (14 atoms, 90 k-points, further k-points of its own for the field's response): 34 s on 16 vCPUs (AMD EPYC).", "pydefect, finite-size charge corrections, 24 runs: 2 to 4 s each on 4 vCPUs, summing to 60 s.", "Our DFT code, r²SCAN+rVV10 single point, 6 runs (84 atoms, 1 k-point): from 37 s to 91 s (spin-polarised, charged cell) on 4 vCPUs (Intel Xeon), summing to 5.8 min.", "Our DFT code, r²SCAN+rVV10 single point with band energies, 2 runs (14 atoms, 128 k-points): 11 s (bands at 4 k-points) and 16 s (bands at 16 k-points) on 4 vCPUs (Intel Xeon).", "Its runs, timed or not, include those on the perfect crystal, and any on an element, but not those behind its hull of competing phases."]}}